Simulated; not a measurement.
{"formula": "CrW2TeO12", "space_group": "P1", "property": "electric field gradients and quadrupole couplings", "method": {"name": "r²SCAN", "program": "dft", "known_error": "In our tests on 74 crystals, 83 quadrupole couplings of various elements lay typically 10% from the measured ones, and within 25% four times in five, though small ones can be far off."}, "notes": ["The gradients are for atoms at rest. Vzz is the tensor's principal value of largest size. A coupling is the size of eQVzz/h, for the isotope's tabulated quadrupole moment Q (Stone, IAEA, INDC(NDS)-0833, 2021). A site's number counts its element's sites in the structure's order.", "Spin–orbit coupling is left out, which can move the gradients at and beside W and Te. In our tests it moved some heavy elements' by next to nothing, and Bi's in Bi₂Se₃ by over half.", "We haven't compared a gradient at W1 and W2 with measurement, so the known error doesn't cover it.", "The remaining notes are on the crystal's structure and ground state.", "The gap in r²SCAN is typically 20 to 30% too narrow, by our tests."], "caution": "Some of these results are doubtful; see the notes after them.", "values": {"sites": {"Cr": {"Vzz_1e21_V_per_m2": 4.24, "asymmetry": 0.17, "isotope": "53Cr", "quadrupole_coupling_size_MHz": 15.4, "highest_NQR_line_MHz": 7.73}, "W1": {"Vzz_1e21_V_per_m2": 15.9, "asymmetry": 0.62}, "W2": {"Vzz_1e21_V_per_m2": 16.0, "asymmetry": 0.31}, "Te": {"Vzz_1e21_V_per_m2": -1.48, "asymmetry": 0.58}, "O1": {"Vzz_1e21_V_per_m2": -3.99, "asymmetry": 0.81, "Vzz_axis": "at 78° to its shortest bond (to Cr)", "isotope": "17O", "quadrupole_coupling_size_MHz": 2.47, "highest_NQR_line_MHz": 0.674}, "O2": {"Vzz_1e21_V_per_m2": -4.03, "asymmetry": 1.0, "isotope": "17O", "quadrupole_coupling_size_MHz": 2.5, "highest_NQR_line_MHz": 0.66}, "O3": {"Vzz_1e21_V_per_m2": 11.7, "asymmetry": 0.11, "Vzz_axis": "towards a neighbouring Te", "isotope": "17O", "quadrupole_coupling_size_MHz": 7.22, "highest_NQR_line_MHz": 2.16}, "O4": {"Vzz_1e21_V_per_m2": 2.8, "asymmetry": 0.21, "Vzz_axis": "at 35° to its shortest bond (to W)", "isotope": "17O", "quadrupole_coupling_size_MHz": 1.73, "highest_NQR_line_MHz": 0.515}, "O5": {"Vzz_1e21_V_per_m2": 11.9, "asymmetry": 0.14, "Vzz_axis": "towards a neighbouring Te", "isotope": "17O", "quadrupole_coupling_size_MHz": 7.37, "highest_NQR_line_MHz": 2.2}, "O6": {"Vzz_1e21_V_per_m2": 12.8, "asymmetry": 0.1, "Vzz_axis": "towards a neighbouring Te", "isotope": "17O", "quadrupole_coupling_size_MHz": 7.92, "highest_NQR_line_MHz": 2.37}, "O7": {"Vzz_1e21_V_per_m2": 12.5, "asymmetry": 0.1, "Vzz_axis": "towards a neighbouring Te", "isotope": "17O", "quadrupole_coupling_size_MHz": 7.75, "highest_NQR_line_MHz": 2.32}, "O8": {"Vzz_1e21_V_per_m2": 12.7, "asymmetry": 0.07, "Vzz_axis": "towards a neighbouring Te", "isotope": "17O", "quadrupole_coupling_size_MHz": 7.85, "highest_NQR_line_MHz": 2.35}, "O9": {"Vzz_1e21_V_per_m2": -4.08, "asymmetry": 0.88, "Vzz_axis": "at 79° to its shortest bond (to Cr)", "isotope": "17O", "quadrupole_coupling_size_MHz": 2.53, "highest_NQR_line_MHz": 0.682}, "O10": {"Vzz_1e21_V_per_m2": 12.6, "asymmetry": 0.05, "Vzz_axis": "towards a neighbouring Te", "isotope": "17O", "quadrupole_coupling_size_MHz": 7.79, "highest_NQR_line_MHz": 2.34}, "O11": {"Vzz_1e21_V_per_m2": 3.41, "asymmetry": 0.75, "Vzz_axis": "at 36° to its shortest bond (to W)", "isotope": "17O", "quadrupole_coupling_size_MHz": 2.11, "highest_NQR_line_MHz": 0.582}, "O12": {"Vzz_1e21_V_per_m2": 2.74, "asymmetry": 0.49, "Vzz_axis": "at 37° to its shortest bond (to W)", "isotope": "17O", "quadrupole_coupling_size_MHz": 1.7, "highest_NQR_line_MHz": 0.489}}}, "structure": {"cell": {"a": 5.054, "b": 5.268, "c": 7.286, "alpha": 92.97, "beta": 89.99, "gamma": 90.06}, "sites": [["Cr", "1a", 0, 0, 0], ["W", "1a", 0.5105, 0.4973, 0.0346], ["W", "1a", 0.9862, 0.9291, 0.4994], ["Te", "1a", 0.4982, 0.4286, 0.5355], ["O", "1a", 0.1021, 0.9455, 0.7916], ["O", "1a", 0.1861, 0.2337, 0.0779], ["O", "1a", 0.1977, 0.6323, 0.4842], ["O", "1a", 0.298, 0.7519, 0.082], ["O", "1a", 0.2959, 0.1294, 0.4818], ["O", "1a", 0.3933, 0.4275, 0.7869], ["O", "1a", 0.5957, 0.4238, 0.2812], ["O", "1a", 0.699, 0.7305, 0.5848], ["O", "1a", 0.7138, 0.1345, 0.976], ["O", "1a", 0.7995, 0.2264, 0.587], ["O", "1a", 0.8072, 0.6492, 0.9833], ["O", "1a", 0.8957, 0.9336, 0.2707]], "relaxed_in": "r²SCAN", "starting_structure": "a calculated one from the Alexandria database"}, "ground_state": {"method": "r²SCAN", "program": "dft", "energy_above_hull_meV_per_atom": 55, "magnetic_order": "none"}, "notes_on_the_results": {"notes": ["By Löwdin's projections, O10's p orbital along the axis of Vzz holds 1.46 electrons, and the two across it 1.76 each on average; O6's p orbital along the axis of Vzz holds 1.46 electrons, and the two across it 1.77 each on average; O8's p orbital along the axis of Vzz holds 1.46 electrons, and the two across it 1.77 each on average. These counts move charge from anions to cations, so they compare only between sites with like neighbours, and to about 0.03 electron. In our tests such counts followed large changes of a gradient, but not always those of about 10%.", "Where the asymmetry is near 1, Vzz's sign and axis say little."]}, "run_times": {"this_property": ["r²SCAN single point with electric field gradients (16 atoms, 200 k-points): 20 s on 16 vCPUs (AMD EPYC).", "r²SCAN single point (16 atoms, 200 k-points): 26 s on 16 vCPUs (AMD EPYC).", "Together these used 12 vCPU-minutes."]}}